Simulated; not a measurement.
{"formula": "Sr9Ni7O21", "space_group": "P1", "property": "refractive index and optical absorption", "method": {"name": "r²SCAN+U by independent particles, moved to HSE06's gap, without excitons, local fields, phonons or spin–orbit coupling", "program": "dft", "known_error": "We have no test on magnets, and in our tests on 54 other crystals with direct gaps over 1.2 eV, it missed the refractive index measured below the gap by 3% on average."}, "notes": ["In a magnet one shift for all transitions is crude, and those within an ion's own shell, which colour many such crystals, are missing.", "The onsets share the error of HSE06's gap. In our tests on 44 magnetic insulators of 3d metals, HSE06 missed the measured gap, mostly an edge of absorption, by 0.7 eV on average, and was usually too wide.", "The remaining notes are on the crystal's structure and ground state.", "In our tests on oxides of divalent Mn or Ni, the gap in r²SCAN with a U was mostly too narrow, by up to 1.8 eV.", "r²SCAN+U can choose the wrong magnetic order, or give one to a crystal that really has none."], "caution": "The crystal's structure or ground state is in some doubt; see the notes after the results.", "values": {"refractive_index_at_long_wavelengths": 2.26, "electronic_permittivity": 5.1, "refractive_index_at_589_nm": 2.43, "refractive_index_at_589_nm_by_polarisation": {"at 11° from a": 2.34, "at 19° from b": 2.36, "perpendicular to the ab plane": 2.59}, "birefringence_at_long_wavelengths": 0.183, "birefringence_at_589_nm": 0.246, "abbe_number": null, "onset_of_direct_absorption_at_1_per_μm_eV": 2.66, "onset_above_band_gap_eV": 0.08, "onset_of_direct_absorption_at_10_per_μm_eV": 3.06, "direct_absorption_at_589_nm_per_μm": 0, "efficiency_of_an_ideal_solar_cell_0.5_μm_thick_by_direct_absorption_percent": 9.3}, "structure": {"cell": {"a": 9.481, "b": 9.503, "c": 13.085, "alpha": 89.96, "beta": 111.18, "gamma": 119.89}, "sites": [["Sr", "1a", 0, 0, 0], ["Sr", "1a", 0.0056, 0.1782, 0.5025], ["Sr", "1a", 0.1083, 0.5365, 0.6677], ["Sr", "1a", 0.1092, 0.7479, 0.1675], ["Sr", "1a", 0.197, 0.1197, 0.3321], ["Sr", "1a", 0.1989, 0.2615, 0.8356], ["Sr", "1a", 0.3198, 0.8234, 0.5015], ["Sr", "1a", 0.3278, 0.6719, 0.9977], ["Sr", "1a", 0.4556, 0.39, 0.1615], ["Sr", "1a", 0.4612, 0.2507, 0.6655], ["Sr", "1a", 0.5412, 0.9685, 0.8352], ["Sr", "1a", 0.5463, 0.7574, 0.3351], ["Sr", "1a", 0.6485, 0.3316, 0.0007], ["Sr", "1a", 0.6603, 0.5032, 0.4996], ["Sr", "1a", 0.7395, 0.8879, 0.6621], ["Sr", "1a", 0.7476, 0.0412, 0.1693], ["Sr", "1a", 0.9075, 0.4698, 0.3382], ["Sr", "1a", 0.9141, 0.612, 0.8364], ["Ni", "1a", 0.1065, 0.3922, 0.1749], ["Ni", "1a", 0.1061, 0.9525, 0.6757], ["Ni", "1a", 0.2543, 0.9578, 0.8947], ["Ni", "1a", 0.2621, 0.4695, 0.3977], ["Ni", "1a", 0.3931, 0.5286, 0.6068], ["Ni", "1a", 0.3937, 0.037, 0.1035], ["Ni", "1a", 0.5416, 0.1087, 0.326], ["Ni", "1a", 0.6065, 0.6743, 0.8258], ["Ni", "1a", 0.6832, 0.6778, 0.0451], ["Ni", "1a", 0.6866, 0.1793, 0.5448], ["Ni", "1a", 0.823, 0.2481, 0.7506], ["Ni", "1a", 0.8302, 0.7595, 0.2507], ["Ni", "1a", 0.9581, 0.3166, 0.9564], ["Ni", "1a", 0.9653, 0.813, 0.4564], ["O", "1a", 0.0175, 0.6685, 0.5237], ["O", "1a", 0.0326, 0.9223, 0.7966], ["O", "1a", 0.0491, 0.5156, 0.0454], ["O", "1a", 0.0414, 0.2816, 0.3049], ["O", "1a", 0.0497, 0.4208, 0.8486], ["O", "1a", 0.054, 0.8039, 0.3474], ["O", "1a", 0.1529, 0.3144, 0.0492], ["O", "1a", 0.1747, 0.8496, 1.0006], ["O", "1a", 0.176, 0.9959, 0.5552], ["O", "1a", 0.1801, 0.4997, 0.5019], ["O", "1a", 0.2, 0.5993, 0.3079], ["O", "1a", 0.2132, 0.7666, 0.8187], ["O", "1a", 0.2767, 0.3802, 0.6828], ["O", "1a", 0.2947, 0.067, 0.194], ["O", "1a", 0.3185, 0.1453, 0.9959], ["O", "1a", 0.3325, 0.3525, 0.5005], ["O", "1a", 0.3386, 0.0861, 0.7969], ["O", "1a", 0.3592, 0.4404, 0.305], ["O", "1a", 0.4541, 0.715, 0.7037], ["O", "1a", 0.4581, 0.9119, 0.1981], ["O", "1a", 0.4725, 0.4816, 0.9769], ["O", "1a", 0.4896, 0.1804, 0.454], ["O", "1a", 0.4764, 1.0029, 1.0007], ["O", "1a", 0.4808, 0.6515, 0.5038], ["O", "1a", 0.5955, 0.0737, 0.6531], ["O", "1a", 0.6067, 0.7147, 0.154], ["O", "1a", 0.6096, 0.7882, 0.9456], ["O", "1a", 0.5969, 0.981, 0.4572], ["O", "1a", 0.6129, 0.2279, 0.1939], ["O", "1a", 0.6188, 0.573, 0.7057], ["O", "1a", 0.7445, 0.3012, 0.848], ["O", "1a", 0.7459, 0.6308, 0.3467], ["O", "1a", 0.7792, 0.3792, 0.6525], ["O", "1a", 0.7715, 0.651, 0.9476], ["O", "1a", 0.7909, 0.2811, 0.4516], ["O", "1a", 0.7801, 0.58, 0.1544], ["O", "1a", 0.8497, 0.212, 0.0466], ["O", "1a", 0.8677, 0.1184, 0.8487], ["O", "1a", 0.8763, 0.8345, 0.5547], ["O", "1a", 0.8825, 0.9357, 0.3511], ["O", "1a", 0.8994, 0.1957, 0.6527], ["O", "1a", 0.9078, 0.8828, 0.1503]], "relaxed_in": "r²SCAN+U (U = 2.4 eV on Ni)", "starting_structure": "a calculated one from the Materials Project"}, "ground_state": {"method": "r²SCAN+U", "program": "dft", "energy_above_hull_meV_per_atom": 10, "magnetic_order": "ferromagnetic", "kind_of_order_is_decided_in_this_method": false}, "notes_on_the_results": {"notes": ["Every transition is moved up by 1.21 eV, which makes the least direct gap 2.60 eV, as in HSE06. The band gap in HSE06 is 2.58 eV, and without a phonon or the flip of a spin nothing is absorbed between the two.", "The transition across r²SCAN+U's least direct gap, at Γ, is weak: its Kane energy 2|p|²/m is 0.01 eV, as a mean over polarisations. Several states lie at each end, and the Kane energy is summed over those at one end. The first transition at that point whose mean Kane energy is 1 eV or more lies 1.33 eV higher.", "The polarisations' onsets lie close together: their spread, from where one reaches 1 per μm to where all do, is 0.07 eV.", "Up to 10 eV, the mean ε₂, smoothed by 0.1 eV, has peaks of 7.0 at 4.3 eV and 5.7 at 5.9 eV.", "The mean index rises by 0.2072 from 656 to 486 nm, for an Abbe number of 6.9, which doesn't count, since the crystal absorbs at or near those wavelengths.", "Sunlight (AM1.5G) offers 5.3 mA/cm² above the band gap of 2.58 eV, of which a film 500 nm thick on a mirror, with no reflection at its front, absorbs 4.4. With only the radiative loss of a perfect absorber with that gap, a film's efficiency would be 9.3%.", "The remaining notes are on the crystal's structure and ground state.", "Started from a learned potential's guess instead, DFT relaxes the crystal into another form, with space group P1 and 12.56 Å³ per atom, which is 8 meV per atom lower, and which the energy above the hull doesn't count.", "The magnetic order is undecided, since the lowest states are too close to rank with confidence."]}, "run_times": {"this_property": ["HSE06 single point with band energies (74 atoms, 4 k-points, bands at 6 k-points, spin-polarised): 9.0 min on 32 vCPUs (Intel Xeon).", "r²SCAN+U single point with independent-particle optics (74 atoms, 60 k-points, 709 bands, k·p interpolation between the k-points, spin-polarised): 19 min on 32 vCPUs (Intel Xeon).", "r²SCAN+U single point with independent-particle optics (74 atoms, 60 k-points, 1 k-point for the optics, 252 empty bands, spin-polarised): 56 min on 32 vCPUs (Intel Xeon).", "Together these used 45 vCPU-hours."]}}